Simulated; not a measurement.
{"formula": "HfNb4In", "space_group": "Cmmm", "property": "electric field gradients and quadrupole couplings", "method": {"name": "r²SCAN", "program": "dft", "known_error": "In our tests on 74 crystals, 83 quadrupole couplings of various elements lay typically 10% from the measured ones, and within 25% four times in five, though small ones can be far off."}, "notes": ["The gradients are for atoms at rest. Vzz is the tensor's principal value of largest size. A coupling is the size of eQVzz/h, for the isotope's tabulated quadrupole moment Q (Stone, IAEA, INDC(NDS)-0833, 2021). A site's number counts its element's sites in the structure's order.", "Spin–orbit coupling is left out, which can move the gradients at and beside Hf and In. In our tests it moved some heavy elements' by next to nothing, and Bi's in Bi₂Se₃ by over half."], "caution": "Some of these results are doubtful; see the notes after them.", "structure": {"cell": {"a": 4.892, "b": 9.973, "c": 4.798}, "sites": [["Hf", "2a", 0, 0, 0], ["Nb", "4i", 0, 0.3111, 0], ["Nb", "4j", 0, 0.1789, 0.5], ["In", "2c", 0.5, 0, 0.5]], "relaxed_in": "r²SCAN", "starting_structure": "a calculated one from the Alexandria database"}, "values": {"sites": {"Hf": {"Vzz_1e21_V_per_m2": -30.5, "asymmetry": 0.2, "isotope": "177Hf", "quadrupole_coupling_size_MHz": 2482, "highest_NQR_line_MHz": 530}, "Nb1": {"Vzz_1e21_V_per_m2": 4.47, "asymmetry": 0.33, "isotope": "93Nb", "quadrupole_coupling_size_MHz": 34.6, "highest_NQR_line_MHz": 5.71}, "Nb2": {"Vzz_1e21_V_per_m2": -3.85, "asymmetry": 0.86, "isotope": "93Nb", "quadrupole_coupling_size_MHz": 29.8, "highest_NQR_line_MHz": 4.66}, "In": {"Vzz_1e21_V_per_m2": -3.71, "asymmetry": 0.87, "Vzz_axis": "along b (towards a neighbouring Nb)", "isotope": "115In", "quadrupole_coupling_size_MHz": 69.3, "highest_NQR_line_MHz": 10.8}}}, "ground_state": {"method": "r²SCAN", "program": "dft", "energy_above_hull_meV_per_atom": 91, "magnetic_order": "none"}, "notes_on_the_results": {"notes": ["By Löwdin's projections, In's p orbital along the axis of Vzz holds 0.84 electrons, and the two across it 0.84 each on average. These counts move charge from anions to cations, so they compare only between sites with like neighbours, and to about 0.03 electron. In our tests an imbalance of under 0.2 electron followed the gradient poorly.", "At Hf, Nb1 and Nb2, a coarser mesh of k-points may change the gradient by up to a quarter, or by 0.04 × 10²¹ V/m² where it is small.", "Where the asymmetry is near 1, Vzz's sign and axis say little."]}, "run_times": {"this_property": ["r²SCAN single point with electric field gradients (6 atoms, 3,456 k-points): 18 s on 16 vCPUs (AMD EPYC).", "r²SCAN single point with electric field gradients (6 atoms, 1,600 k-points): 46 s on 4 vCPUs (Intel Xeon).", "r²SCAN single point (6 atoms, 768 k-points): 41 s on 4 vCPUs (Intel Xeon).", "Together these used 11 vCPU-minutes."]}}